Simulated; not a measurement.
{"formula": "PbNp2O8", "space_group": "C2/m", "property": "band gap", "method": {"name": "HSE06, without phonons or spin–orbit coupling, but for the values that name the coupling", "program": "dft", "known_error": "In our three tests on gaps that end in an empty f level, HSE06 without spin–orbit coupling lay 0 to 1.1 eV above the measured optical gap."}, "notes": ["The change that spin–orbit coupling makes to the gap is from HSE06 made self-consistent with it.", "Coordinates of k are in the reciprocal axes of the conventional cell.", "The remaining notes are on the crystal's structure and ground state.", "The ground state's two gaps alone don't show whether spin–orbit coupling has inverted the bands."], "structure": {"cell": {"a": 9.296, "b": 6.791, "c": 5.735, "beta": 102.6}, "sites": [["Pb", "2a", 0, 0, 0], ["Np", "4i", 0.2972, 0, 0.5407], ["O", "4i", 0.2077, 0, 0.7899], ["O", "4i", 0.3948, 0, 0.3007], ["O", "8j", 0.1375, 0.2034, 0.3429]], "relaxed_in": "r²SCAN", "starting_structure": "a calculated one from the Alexandria database"}, "values": {"band_gap_eV": 2.11, "gap_type": "indirect", "valence_top_at": "zone-boundary point k = (1, 0, 0)", "conduction_bottom_at": "Γ", "least_direct_gap_eV": 2.2, "least_direct_gap_at": "zone-boundary point k = (1, 0, 0)", "band_gap_with_spin_orbit_eV": 1.8, "least_direct_gap_with_spin_orbit_eV": 1.85}, "ground_state": {"method": "r²SCAN", "program": "dft", "energy_above_hull_meV_per_atom": 125, "band_gap_eV": 0.95, "band_gap_with_spin_orbit_eV": 0.61, "magnetic_order": "none"}, "run_times": {"this_property": ["HSE06 single point with band energies, 2 runs (11 atoms): 2.0 min (75 k-points, bands at 5 k-points) and 2.0 min (80 k-points, bands at 3 k-points) on 16 vCPUs (Intel Xeon).", "HSE06+SOC single point with band energies (11 atoms, 75 k-points, bands at 1 k-point): 17 min on 16 vCPUs (Intel Xeon).", "Together these used 5.6 vCPU-hours."]}}